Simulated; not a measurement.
{"title": "Cl• breaking the last Ge–Ge back bond of (*Ge)GeF₃, on Ge(100)-(2×1), with one F on each dimer atom (after 2 F₂)", "sort": "a radical's attack on the last back bond", "process": "chemical etching, by neutral molecules or atoms in a vacuum, with no ions, light or solvent", "equation": "(*Ge)GeF₃ + Cl(g) → *Ge• + GeClF₃(g)", "notation": "A star marks an atom that is bound to the rest of the solid, a dot a dangling bond, and (g) one molecule or atom in the gas.", "surface": "Ge(100)-(2×1), with one F on each dimer atom. It was made from the H-ended face, with F in place of each H. The surface had already been through (*Ge)₂(*GeF)GeF + F₂(g) → (*Ge)₂GeF₂ + *GeF₂. Then came (*Ge)₂GeF₂ + F₂(g) → (*Ge)GeF₃ + *GeF. Each earlier step gave the lowest such product that a search found, whatever its barrier. F84 also leans on Ge49, at 2.2 Å, which the site's formula leaves out.", "molecules": ["Cl, chlorine atom"], "series": [{"series": "A radical breaks one of a surface atom's bonds (the surface: Ge(100)-(2×1), with one F on each dimer atom; the site: 1; the bond: to *Ge (a back bond); the atom's end groups: F₃; the atom's bonds to the solid: 1; the atom that the radical attacks: the reacting one; the earlier steps: 2 × F₂)", "what_changes": "the etchant", "here": "Cl"}, {"series": "A radical breaks one of a surface atom's bonds (the etchant: Cl; the atom's end groups: F₃; the atom's bonds to the solid: 1; the atom that the radical attacks: the reacting one; the earlier steps: 2 × F₂; the kind of bond: one to the solid)", "what_changes": "the surface and its site", "here": "Ge(100)-(2×1), with one F on each dimer atom; site 1; (*Ge)GeF₃; bond to *Ge (a back bond)"}, {"series": "A radical breaks one of a surface atom's bonds (the etchant: Cl; the surface: Ge(100)-(2×1), with one F on each dimer atom; the site: 1; the atom's end groups at first: F; the atom that the radical attacks: the reacting one; the kind of bond: one to the solid; the earlier steps' gas: F₂)", "what_changes": "the number of earlier steps on that atom", "here": "2, (*Ge)GeF₃, bond to *Ge (a back bond)"}], "method": {"slab": "The slab was cut from the bulk crystal, with 7 atomic layers and an H-capped back. The lowest 2 layers and their H are held. For this record DFT relaxed all but the 32 held atoms of the slab's 84 (Ge₅₆H₁₆F₁₂), in a periodic cell of 11.31 by 11.31 Å at 90° (1.28 nm²) that is 27.5 Å high.", "dft": "Plane-wave PAW DFT, with a cutoff of 570 eV (around which the plane waves fade out), a 2×2 mesh of k-points shifted from Γ by 0.5 and 0.5 of a step, Gaussian smearing of 0.01 eV and a dipole correction. Each gas is one molecule in a box, at the same cutoff. Structures were converged on r²SCAN+rVV10's own forces, to 0.03 eV/Å unless a doubt says otherwise, by our optimiser, in which a learned potential only chooses the next point. Each energy is then a single point with a search for lower electronic states, magnetic ones included. The values in HSE06-D3(BJ), rev-vdW-DF2 and RPBE are such single points on r²SCAN+rVV10's structures, and not those methods' own minima or saddles. RPBE has no dispersion term, so can put a state that dispersion binds, as it does a large adsorbed molecule, far too high.", "search": "Paths were searched with the potential PET-MAD (PET-MAD-S 1.6, learned from r²SCAN without spin), with D3(BJ) added. From 1 choice of reacting atoms it relaxed 96 poses with the bonds half made, tried to climb from 3 of them to saddles, and drove the bonds from 10 other starts, and found 6 paths, repeats included. 3 of the lowest paths were then tried in DFT. A path, or another reaction altogether, may exist. Beside those counts, a second search from 22 new starts, with another learned potential, offered DFT two further paths. Paths that begin after some other reaction were refused. That was so for 5 of the first search's tries, so another reaction may come first. The lowest product was also sought by a second search, from new starts. In a further try DFT led the etchant to the bond along 5 open lines, which PET-MAD had helped to choose. On a line, one of the etchant's atoms was held near points 0.2 Å apart while the rest relaxed roughly, and was then let go. Saddles were sought freely from the humps of any line that ended as asked. Of 5 starts, 4 gave the step's new bonds with no other change, and 1 took the etchant to another atom or bond. That gave no whole path that could be used.", "zero_point_terms": "They are harmonic, from the vibrations of 10 atoms at and around the reacting bonds, with all the others held.", "warnings": "The optimiser's points go through the program's interface for dynamics, which can warn of a trajectory's energy whenever the search jumps to an unrelated structure. A real change of electronic state at a given structure shows against its single point, and is then listed as a doubt."}, "known_errors": ["For five abstractions of H from silanes and germane by H or Br atoms in the gas, whose measured activation energies are 0.03 to 0.22 eV, r²SCAN+rVV10 and HSE06-D3(BJ) gave no barrier, and CCSD(T) on r²SCAN+rVV10's paths was 67% too low, so all missed our mark. The highest step of one atom's removal didn't predict the measured activation energies of eight whole etches of Si and SiO₂, and missed our mark. Three of those, all by halogens or their atoms, had a stage for which no path to a stable product was found, and the other five were off by 0.8 eV on average (about 80%).", "In a random 44 steps with a whole barrier, a harder search from another seed moved that by a mean 0.04 eV (3%), and lowered no highest saddle by over 0.05 eV, but in two it found only a barrier 0.3 or 0.5 eV (5 or 48%) higher. Of eight with a partial or stray path, it lowered one by 1.05 eV (75% of those barriers' mean). Of 11 with no barrier, it gave a saddle in one. ", "Energies are electronic ones, extrapolated to no smearing, with no zero-point, thermal or entropy terms and no spin–orbit coupling. They hold for this slab and coverage, and the slab's size wasn't varied for this case.", "A surface that earlier steps prepared may not be in its lowest form. ", "So the lack of a path doesn't show that this step is hard.", "The earlier steps leave the group in a pit, where its neighbours' new atoms can press on it, and its leaving relieves that strain. "], "doubts": ["Semilocal DFT spreads an unpaired electron too widely, which usually lowers a radical's barriers, and can remove them.", "Spin–orbit coupling is left out. It lowers a free halogen atom more than a bound one, so energies from the gas are too low, slightly for Cl and most for I.", "Some of these results are doubtful; see the notes after them."], "reacting_bonds": {"mechanism_searched": "The radical binds to the reacting Ge atom, and the bond parts. An attack on the bond's other atom is another step.", "where_the_product's_search_began": "directly", "bonds_to_form": ["Ge49–Cl85"], "bonds_to_break": ["Ge49–Ge41"]}, "outcome": "No path for this step was found, so the barrier is unknown. The search ended thus: “The search hadn't ended after 488 DFT calculations.” The product is the lowest that a separate search with the potential found, relaxed by DFT. One line along which DFT led the etchant did end with the step's bonds made and parted, though it gave no saddle that leads there. In r²SCAN+rVV10 its rough points rose by up to 0.25 eV, and its top lay at +0.15 eV from the reactants apart. So from that line's start the barrier is probably no higher than that rise.", "values": [{"quantity": "barrier", "definition": "No path was found.", "eV": null}, {"quantity": "reaction energy", "definition": "The energy of the products apart less that of the reactants apart. It's negative where the step releases energy.", "eV": {"r²SCAN+rVV10": -1.45, "HSE06-D3(BJ)": -1.57, "rev-vdW-DF2": -1.7, "RPBE": -2.6}, "agreement": "The slab's 3 methods with dispersion agree on the sign, and span 0.25 eV, or 17% of r²SCAN+rVV10's value. RPBE, without dispersion, has the same sign as r²SCAN+rVV10.", "zero_point_term_to_add_eV": {"r²SCAN+rVV10": 0.01}}], "states": {"about": "All of these are r²SCAN+rVV10's, unless a key names another method. An atom's number is its place in the cell, and a bonded neighbour is any atom within about 1.3 times the sum of the covalent radii, which at a saddle can be a mere contact. Bader's charges are left out where their basins were doubtful, and on a slab with covalent bonds between like atoms, where their signs can mislead. Löwdin's are on another scale, and are too positive by the electrons that their orbitals miss, as their mean shows. Atoms' moments are Hirshfeld's. A slab's gap and edges are those of the whole thin slab at its k-points, surface states and underside included, so they aren't the material's own. Those points omit Γ, so they can overstate even the slab's gap, and serve only to compare states. Where a molecule has no bound empty level, its LUMO is a state of its box. The dipole is the whole cell's, and is positive where its positive end is on top.", "in_order": [{"state": "the surface before the step", "is": "a minimum", "lengths_Å": {"Ge49–Ge41": 2.42}, "bonded_neighbours_Å": {"Ge41": "Ge49 2.42, Ge56 2.44, Ge36 2.45, Ge33 2.46", "Ge49": "F73 1.70, F81 1.76, F83 1.77, F84 2.23, Ge41 2.42"}, "loewdin_charges_e": {"Ge41": -0.07, "Ge49": 1.49, "mean of all atoms": 0.03}, "gap_eV": {"r²SCAN+rVV10": 1.45, "HSE06-D3(BJ)": 1.86}, "band_edges_from_the_vacuum_eV": {"r²SCAN+rVV10": {"highest_filled": -7.46, "lowest_empty": -6.01}, "HSE06-D3(BJ)": {"highest_filled": -7.78, "lowest_empty": -5.92}}, "dipole_e_Å": -1.85}, {"state": "the arriving gas", "is": "an atom of Cl", "bonded_neighbours_Å": {"Cl85": "none"}, "loewdin_charges_e": {"Cl85": 0.01, "mean of all atoms": 0.01}, "moments_muB": {"molecule": 1.0, "Cl85": 1.0}}, {"state": "the surface after the step", "is": "a minimum", "bonded_neighbours_Å": {"Ge41": "Ge56 2.45, Ge36 2.45, Ge33 2.46"}, "loewdin_charges_e": {"Ge41": 0.1, "mean of all atoms": 0.03}, "moments_muB": {"cell": 1.0, "Ge41": 0.47}, "gap_eV": {"r²SCAN+rVV10": 0.73, "HSE06-D3(BJ)": 1.06}, "band_edges_from_the_vacuum_eV": {"r²SCAN+rVV10": {"highest_filled": -7.05, "lowest_empty": -6.32}, "HSE06-D3(BJ)": {"highest_filled": -7.3, "lowest_empty": -6.24}}, "dipole_e_Å": -1.68}, {"state": "the leaving gas", "is": "a molecule of GeClF₃", "lengths_Å": {"Ge49–Cl85": 2.08}, "bonded_neighbours_Å": {"Ge49": "F73 1.69, F83 1.69, F81 1.69, Cl85 2.08", "Cl85": "Ge49 2.08"}, "loewdin_charges_e": {"Ge49": 1.79, "Cl85": -0.17, "mean of all atoms": 0.05}, "homo_lumo_gap_eV": {"r²SCAN+rVV10": 6.7, "HSE06-D3(BJ)": 7.77}}]}, "structures": {"about": "Positions in Å of the reacting groups and the atoms that hold them, with the vacuum along +z. The minima and saddles are r²SCAN+rVV10's. The slab is periodic in its plane, so two bonded atoms may be printed a cell apart.", "the surface before the step": "Ge33 2.83 5.67 12.69; Ge36 5.70 2.83 12.55; Ge41 4.18 4.08 14.00; Ge49 5.57 4.69 15.89; Ge56 3.24 2.20 15.23; F73 5.23 5.62 17.27; F81 5.74 3.07 16.57; F83 7.30 4.86 15.56; F84 5.72 6.67 14.89", "the surface after the step": "Ge33 2.83 5.63 12.69; Ge36 5.65 2.89 12.53; Ge41 4.31 4.24 14.07; Ge56 3.36 2.32 15.28; F84 6.20 6.02 14.95"}, "notes_on_the_results": {"doubts": ["One of the potential's lowest adsorbed complexes reacted as DFT relaxed it, by this step or another, so there may be a way with no barrier."]}, "run_times": ["r²SCAN+rVV10 relaxation, with the learned potential PET-MAD choosing the steps, 12 runs (80 to 85 atoms): 45 to 3,542 s each on 16 vCPUs (AMD EPYC, Intel Xeon, Intel Xeon 6975P-C).", "r²SCAN+rVV10 single point, with a search for lower electronic states, 15 runs (80 to 85 atoms): 99 to 829 s each on 16 vCPUs (AMD EPYC, AMD EPYC 9755, Intel Xeon, Intel Xeon 6975P-C).", "search for the lowest product with the learned potential PET-MAD and D3(BJ), 3 runs (82 to 85 atoms): 63 to 261 s each on 16 vCPUs (AMD EPYC, Intel Xeon).", "r²SCAN+rVV10 relaxation of a molecule in the DFT code, with the learned potential PET-MAD choosing the steps, 4 runs (1 to 5 atoms): 16 to 77 s each on 8 vCPUs (AMD EPYC, AMD EPYC 9755).", "r²SCAN+rVV10 single point of a molecule in the DFT code, with a search for lower electronic states, 4 runs (1 to 5 atoms): 18 to 131 s each on 8 vCPUs (AMD EPYC, AMD EPYC 9755).", "relaxations with the learned potential PET-MAD and D3(BJ) (84 atoms): 123 s on 8 vCPUs (Intel Xeon).", "search for the step's paths with the learned potential PET-MAD and D3(BJ), 2 runs (85 atoms): 526 to 1,368 s each on 16 vCPUs (AMD EPYC).", "starts for a second search with the learned potential PET-MAD and D3(BJ), 2 runs (85 atoms): 86 to 196 s each on 8 vCPUs (AMD EPYC, Intel Xeon).", "searches for saddles and their ends with a learned potential, and not DFT, 2 runs (85 atoms): 132 to 191 s each on one shared H100.", "single points on a second search's paths with the learned potential PET-MAD and D3(BJ), 2 runs (85 atoms): 63 to 78 s each on 4 vCPUs (AMD EPYC, Intel Xeon).", "r²SCAN+rVV10 search for saddles and their ends in the DFT code, with the learned potential PET-MAD choosing the steps, 3 runs (85 atoms): 8,489 to 54,029 s each on 16 vCPUs (Intel Xeon, Intel Xeon 6975P-C, Intel Xeon Platinum 8488C).", "first guesses at the step's saddles with the learned potential PET-MAD and D3(BJ) (85 atoms): 180 s on 16 vCPUs (AMD EPYC).", "relaxations with a learned potential, and not DFT (80 atoms): 8 s on one shared H100.", "checks of the proposed structures with the learned potential PET-MAD and D3(BJ) (85 atoms): 31 s on 8 vCPUs (AMD EPYC).", "rev-vdW-DF2 single point of a molecule in the DFT code, with a search for lower electronic states, 2 runs (1 to 5 atoms): 21 to 84 s each on 8 vCPUs (AMD EPYC, AMD EPYC 9755).", "RPBE single point of a molecule in the DFT code, with a search for lower electronic states, 2 runs (1 to 5 atoms): 14 to 26 s each on 8 vCPUs (AMD EPYC, AMD EPYC 9755).", "HSE06-D3(BJ) single point of a molecule in the DFT code, with a search for lower electronic states, 2 runs (1 to 5 atoms): 34 to 40 s each on 8 vCPUs (AMD EPYC, AMD EPYC 9755).", "rev-vdW-DF2 single point, with a search for lower electronic states, 3 runs (80 to 84 atoms): 139 to 268 s each on 16 vCPUs (Intel Xeon 6975P-C).", "RPBE single point, with a search for lower electronic states, 3 runs (80 to 84 atoms): 120 to 218 s each on 16 vCPUs (Intel Xeon 6975P-C).", "HSE06-D3(BJ) single point, with a search for lower electronic states, 3 runs (80 to 84 atoms): 27 to 35 s each on one H100.", "r²SCAN+rVV10 force constants by finite differences in the DFT code, 6 runs (80 to 85 atoms): 727 to 3,560 s each on 16 vCPUs (AMD EPYC 9755, Intel Xeon 6975P-C, Intel Xeon Platinum 8259CL).", "r²SCAN+rVV10 force constants by finite differences in the DFT code, 2 runs (1 to 5 atoms): 99 to 165 s each on 8 vCPUs (AMD EPYC, AMD EPYC 9755).", "rev-vdW-DF2 single points on 3 structures in the DFT code, with a search for lower electronic states (85 atoms): 698 s on 16 vCPUs (AMD EPYC 9755).", "RPBE single points on 3 structures in the DFT code, with a search for lower electronic states (85 atoms): 457 s on 16 vCPUs (Intel Xeon 6975P-C).", "HSE06-D3(BJ) single points on 3 structures in the DFT code, with a search for lower electronic states (85 atoms): 106 s on one H100.", "search for open lines to the bond with the learned potential PET-MAD and D3(BJ) (85 atoms): 699 s on 16 vCPUs (Intel Xeon).", "r²SCAN+rVV10 search for a direct attack in the DFT code, with the learned potential PET-MAD choosing the steps, 5 runs (85 atoms): 3,397 to 19,497 s each on 16 vCPUs (AMD EPYC 9755, Intel Xeon 6975P-C)."]}